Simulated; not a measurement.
{"formula": "Sr2Au2In", "space_group": "C2/c", "property": "electric field gradients and quadrupole couplings", "method": {"name": "r²SCAN", "program": "dft", "known_error": "These runs use's own PAW data, which differ from the ground state's."}, "notes": ["The gradients are for atoms at rest. Vzz is the tensor's principal value of largest size. A coupling is the size of eQVzz/h, for the isotope's tabulated quadrupole moment Q (Stone, IAEA, INDC(NDS)-0833, 2021).", "Spin–orbit coupling is left out, which can move the gradients at and beside Au and In. In our tests it moved some heavy elements' by next to nothing, and Bi's in Bi₂Se₃ by over half."], "caution": "Some of these results are doubtful; see the notes after them.", "structure": {"cell": {"a": 10.987, "b": 6.091, "c": 8.514, "beta": 104.29}, "sites": [["Sr", "8f", 0.1492, 0.1443, 0.1488], ["Au", "8f", 0.1367, 0.3624, 0.4943], ["In", "4e", 0, 0.652, 0.25]], "relaxed_in": "r²SCAN", "starting_structure": "a calculated one from the Alexandria database"}, "values": {"sites": {"Sr": {"Vzz_1e21_V_per_m2": 3.45, "asymmetry": 0.68, "isotope": "87Sr", "quadrupole_coupling_size_MHz": 25.4, "highest_NQR_line_MHz": 4.08}, "Au": {"Vzz_1e21_V_per_m2": 29.9, "asymmetry": 0.26, "Vzz_axis": "at 90° to its shortest bond (to Au)", "isotope": "197Au", "quadrupole_coupling_size_MHz": 396, "highest_NQR_line_MHz": 200}, "In": {"Vzz_1e21_V_per_m2": -1.87, "asymmetry": 0.89, "isotope": "115In", "quadrupole_coupling_size_MHz": 34.9, "highest_NQR_line_MHz": 5.43}}}, "ground_state": {"method": "r²SCAN", "program": "dft", "energy_above_hull_meV_per_atom": 29, "magnetic_order": "none"}, "notes_on_the_results": {"notes": ["By Löwdin's projections in the DFT code, Au's d orbitals hold 9.68 electrons, and dxy + dx²−y² − (dxz + dyz)/2 − dz² is 0.00, with z along the axis of Vzz. These counts move charge from anions to cations, so they compare only between sites with like neighbours, and to about 0.03 electron. A positive imbalance makes Vzz more positive, but uneven p orbitals, which aren't counted, often outweigh it.", "The gradient at Au is less sure than the known error says. Those of linear gold(I) were 11 to 38% too small, and those of square-planar gold(III) up to 1.9 mm/s off, most of all where the measured one is near zero.", "At Sr and In, a coarser mesh of k-points may change the gradient by up to a quarter, or by 0.04 × 10²¹ V/m² where it is small.", "Where the asymmetry is near 1, Vzz's sign and axis say little."]}, "run_times": {"this_property": ["r²SCAN single point with electric field gradients (10 atoms, 1,568 k-points): 75 s on 16 vCPUs (Intel Xeon).", "r²SCAN single point with electric field gradients on a coarser k-mesh as a check (10 atoms, 726 k-points): 67 s on 4 vCPUs (Intel Xeon).", "r²SCAN single point (10 atoms, 320 k-points): 17 s on 16 vCPUs (AMD EPYC).", "Together these used 29 vCPU-minutes."]}}